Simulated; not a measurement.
{"formula": "CaBiCrO5", "space_group": "P2_1/c", "property": "band gap", "method": {"name": "HSE06, without phonons or spin–orbit coupling, but for the values that name the coupling", "program": "dft", "known_error": "In our tests on 44 magnetic insulators of 3d metals, HSE06 missed the measured gap, mostly an edge of absorption, by 0.7 eV on average, and was usually too wide."}, "notes": ["The least direct gap is taken within one spin.", "HSE06's band edges were sought on its k-mesh, at points where the ground state's bands lie at or near their edges, and where its own levels pointed to a narrower gap. So a place that symmetry doesn't fix is usually taken from those bands, and is only rough.", "HSE06 can hold up moments and open a false gap in a compound that is really a metal, as many with one d electron or a mixed valence are.", "That is with the moments along c, and is only an estimate, since a magnet's band edges may be other states in the two methods.", "Coordinates of k are in the reciprocal axes of the conventional cell.", "The remaining notes are on the crystal's structure and ground state.", "r²SCAN+U can choose the wrong magnetic order, or give one to a crystal that really has none."], "caution": "The crystal's structure or ground state is in some doubt; see the notes after the results.", "structure": {"cell": {"a": 5.691, "b": 11.777, "c": 8.041, "beta": 109.51}, "sites": [["Ca", "4e", 0.0473, 0.092, 0.1887], ["Bi", "4e", 0.4606, 0.093, 0.8289], ["Cr", "4e", 0.3286, 0.6448, 0.0226], ["O", "4e", 0.1931, 0.7254, 0.5064], ["O", "4e", 0.2547, 0.5588, 0.1722], ["O", "4e", 0.2492, 0.5757, 0.8262], ["O", "4e", 0.273, 0.0229, 0.0134], ["O", "4e", 0.3676, 0.178, 0.4074]], "relaxed_in": "r²SCAN+U (U = 1 eV on Cr)", "starting_structure": "a calculated one from the Alexandria database"}, "values": {"band_gap_eV": 2.22, "gap_type": "indirect", "valence_top_at": "zone-boundary point k = (0.5, 0, 0)", "conduction_bottom_at": "near k = (0.29, 0, −0.38)", "least_direct_gap_eV": 2.28, "least_direct_gap_at": "near k = (0.48, 0.18, −0.01)", "band_gap_with_spin_orbit_eV": 2.2, "sizes_of_the_largest_moments_within_atomic_spheres_μB": {"Cr": 0.78}}, "ground_state": {"method": "r²SCAN+U", "program": "dft", "energy_above_hull_meV_per_atom": 52, "band_gap_eV": 0.54, "band_gap_with_spin_orbit_eV": 0.52, "magnetic_order": "ferromagnetic", "kind_of_order_is_decided_in_this_method": false}, "notes_on_the_results": {"notes": ["Both edges belong to the majority spin.", "The gap with spin–orbit coupling is HSE06's, less the 0.02 eV that the coupling takes from the gap in r²SCAN+U on this structure.", "The coupling changes the ground state's gap by at most a third, and on average narrows its direct gaps by under a third of the least one, so the bands are taken not to be inverted by it.", "The remaining notes are on the crystal's structure and ground state.", "The magnetic order is undecided, since the lowest states are too close to rank with confidence.", "The gap depends on the order: in r²SCAN+U and on the same k-points, another state, with opposed spins and no net moment, has a gap that is 0.07 eV wider.", "The ground state's band edges weren't searched for again with spin–orbit coupling, so its gap with that may be too wide."]}, "run_times": {"this_property": ["HSE06 single point with band energies (32 atoms, 18 k-points, bands at 10 k-points, spin-polarised): 90 s on 32 vCPUs (AMD EPYC)."]}}